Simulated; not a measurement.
{"formula": "MgHgSe2", "space_group": "R3m", "property": "vacancy", "of": {"defect": "Mg vacancy", "charge": 0}, "method": {"name": "r²SCAN+rVV10 supercell, relaxed in a fixed cell", "program": "dft", "known_error": "In 25 pure metals the vacancy's energy was 0.3 eV from the measured one on average and up to 1.1 eV off, and five vacancies other than O's in compounds with a gap were 0.2 to 1.1 eV too low; no alloy or metallic compound was checked, and of magnetic compounds only two oxides, whose O vacancies were 0.3 and 0.9 eV too high."}, "notes": ["Only the neutral defect was calculated, though in a crystal with a gap a charged one may cost less.", "The values leave out spin–orbit coupling.", "The remaining notes are on the crystal's structure and ground state.", "Without spin–orbit coupling, a narrow gap in r²SCAN+rVV10 of a compound of Sb, Te, Hg or Tl can be too wide as well as too narrow."], "structure": {"cell": {"a": 4.284, "c": 20.745}, "sites": [["Mg", "3a", 0, 0, 0], ["Hg", "3a", 0, 0, 0.4967], ["Se", "3a", 0, 0, 0.3684], ["Se", "3a", 0, 0, 0.876]], "relaxed_in": "r²SCAN+rVV10", "starting_structure": "a calculated one from the Alexandria database"}, "values": {"formation_energy_with_its_atom_put_in_its_element_eV": null, "element_as": null, "change_of_net_moment_muB": null}, "ground_state": {"method": "r²SCAN+rVV10", "program": "dft", "energy_above_hull_meV_per_atom": 36, "magnetic_order": "none"}, "notes_on_the_results": {"notes": ["Its energy isn't settled. Of the 35 atoms over 6.0 Å away, it moves 2 by more than the 0.5 Å that is allowed. The largest such move is Hg's 0.52 Å, so the supercell may be too small for it, or the crystal unstable. In a supercell of 64 atoms that repeats every 12.1 Å, the calculation gave 4.69 eV for the vacancy, against hcp Mg (space group P6_3/mmc). A lone vacancy's energy in this crystal may be very different, so nothing here counts as a value. A learned potential (PET-OMat) gave DFT its first guess. Two further starting structures for DFT had a new bond between two of the vacancy's anions. One of those gave the lowest form."]}, "run_times": {"this_property": ["The learned potential PET-OMat, relaxations of a supercell with a vacancy (63 atoms, 1 defect position): 46 s on 16 vCPUs (AMD EPYC).", "r²SCAN+rVV10 relaxation in a fixed cell, 5 runs (2×2×2 k-mesh): from 34 s (63 atoms, 5 steps) to 1.8 min (63 atoms, 11 steps) on 16 vCPUs (AMD EPYC), summing to 5.2 min.", "r²SCAN+rVV10 single point, 12 runs: from 22 s (63 atoms, 2×2×2 k-mesh) to 96 s (63 atoms, 2×2×2 k-mesh, spin-polarised) on 16 vCPUs (AMD EPYC), summing to 12 min.", "r²SCAN+rVV10 single point, 2 runs (4 atoms): 6 s (128 k-points) and 9 s (432 k-points) on 4 vCPUs (AMD EPYC).", "Together these used 4.7 vCPU-hours.", "Its runs, timed or not, include those on the perfect crystal, but not any shared ones behind its element's energy."]}}